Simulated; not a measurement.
{"formula": "Cd4Se3S", "space_group": "Pmn2_1", "property": "phonon spectrum", "method": {"name": "harmonic phonons by finite displacements in r²SCAN+rVV10", "program": "The DFT code for the forces and phonopy 4.13 for the interpolation, with our own scripts for the force constants and sums", "known_error": "In our tests of r²SCAN on insulators without moments, the highest optical frequency at Γ, without any longitudinal shift, was typically 1.3% from the measured one (91 crystals) and the entropy at 298 K 1.2% (62), with nine in ten within about 6 and 4%, but one soft polar mode was 30% too low."}, "notes": ["The force constants are from frozen waves at 8 distinct wavevectors, on a superlattice that is at least 13 Å across.", "The LO–TO splitting is from Born charges and ε∞ found by perturbation theory with r²SCAN.", "The optical frequencies at Γ are without the shift of the longitudinal modes.", "The sums over the modes are given whether or not the crystal survives to each temperature, and leave out anharmonicity and thermal expansion.", "An instability between the calculated wavevectors could be missed, as could a weak one to a uniform strain.", "The Debye temperature is that of a Debye spectrum with the same mean frequency, and can lie far from the usual one, which rests on the sound waves.", "The dispersion's lines are in the reciprocal axes of the conventional cell, and run from Γ up to the wave that doubles the primitive cell. A point with * is interpolated, which is least sure for the lowest branches, and can make a real mode imaginary. At ζ = 0 the longitudinal modes have their shift for that direction.", "Wavevectors q are in the reciprocal axes of the conventional cell.", "The remaining notes are on the crystal's structure and ground state.", "The gap in r²SCAN+rVV10 is typically 20 to 30% too narrow, by our tests."], "structure": {"cell": {"a": 8.544, "b": 7.399, "c": 6.966}, "sites": [["Cd", "2a", 0, 0.1551, 0], ["Cd", "2a", 0, 0.83, 0.4846], ["Cd", "4b", 0.2437, 0.6707, 0.0009], ["Se", "2a", 0, 0.1633, 0.6203], ["Se", "4b", 0.2491, 0.3324, 0.1211], ["S", "2a", 0, 0.8316, 0.1202]], "relaxed_in": "r²SCAN+rVV10", "starting_structure": "a calculated one from the Alexandria database"}, "values": {"has_imaginary_modes": false, "highest_frequency_cm-1": 285, "optical_frequencies_at_gamma_cm-1": [32, 33, 34, 41, 48, 49, 50, 52, 53, 57, 58, 59, 59, 63, 108, 109, 117, 126, 128, 129, 137, 167, 169, 172, 174, 175, 176, 176, 176, 177, 180, 181, 185, 185, 188, 188, 188, 192, 194, 267, 268, 269, 270, 271, 272], "highest_longitudinal_frequency_at_gamma_cm-1": 285, "frequencies_at_zone_boundary_cm-1": {"q = (0, 1/2, 0)": [26, 28, 32, 32, 32, 33, 40, 40, 43, 44, 52, 53, 58, 59, 61, 62, 77, 81, 117, 117, 123, 127, 133, 137, 170, 172, 173, 174, 175, 175, 177, 179, 179, 181, 186, 186, 186, 188, 189, 189, 194, 200, 267, 268, 269, 269, 272, 282], "q = (0, 0, 1/2)": [28, 28, 28, 28, 36, 36, 37, 37, 41, 41, 41, 41, 57, 57, 57, 57, 88, 88, 126, 126, 127, 127, 134, 134, 172, 172, 173, 173, 177, 177, 181, 181, 182, 182, 183, 183, 186, 186, 189, 189, 195, 195, 268, 268, 268, 268, 276, 276], "q = (1/2, 0, 0)": [28, 28, 30, 30, 43, 43, 53, 53, 55, 55, 58, 58, 59, 59, 60, 60, 68, 68, 118, 118, 122, 122, 128, 128, 170, 170, 172, 172, 175, 175, 180, 180, 181, 181, 184, 184, 187, 187, 192, 192, 199, 199, 268, 268, 270, 270, 280, 280], "q = (1/2, 0, 1/2)": [34, 34, 36, 36, 39, 39, 42, 42, 45, 45, 48, 48, 59, 59, 61, 61, 97, 97, 101, 101, 130, 130, 134, 134, 174, 174, 175, 175, 178, 178, 179, 179, 180, 180, 183, 183, 187, 187, 192, 192, 197, 197, 268, 268, 269, 269, 278, 278], "q = (0, 1/2, 1/2)": [37, 37, 38, 38, 39, 39, 39, 39, 42, 42, 43, 43, 46, 46, 50, 50, 104, 104, 107, 107, 133, 133, 134, 134, 176, 176, 177, 177, 178, 178, 180, 180, 180, 180, 185, 185, 186, 186, 188, 188, 196, 196, 266, 266, 269, 269, 277, 277], "q = (1/2, 1/2, 0)": [38, 38, 39, 39, 40, 40, 42, 42, 48, 48, 50, 50, 62, 62, 63, 63, 92, 92, 96, 96, 126, 126, 131, 131, 172, 172, 173, 173, 174, 174, 178, 178, 182, 182, 184, 184, 189, 189, 191, 191, 197, 197, 269, 269, 269, 269, 278, 278], "q = (1/2, 1/2, 1/2)": [40, 40, 40, 40, 41, 41, 45, 45, 47, 47, 48, 48, 50, 50, 51, 51, 116, 116, 116, 116, 117, 117, 117, 117, 176, 176, 177, 177, 179, 179, 181, 181, 182, 182, 184, 184, 188, 188, 191, 191, 193, 193, 269, 269, 271, 271, 274, 274]}, "dispersion_cm-1": {"(ζ, 0, 0)": {"ζ = 0": [0, 0, 0, 32, 33, 34, 41, 48, 49, 50, 52, 53, 57, 58, 59, 59, 63, 108, 109, 117, 126, 128, 129, 137, 167, 172, 172, 174, 175, 176, 176, 177, 180, 181, 185, 185, 188, 188, 188, 192, 194, 201, 268, 269, 270, 271, 272, 282], "ζ = 1/4*": [15, 15, 34, 38, 40, 42, 43, 45, 49, 51, 53, 55, 56, 58, 59, 61, 62, 91, 116, 121, 124, 124, 127, 134, 168, 172, 173, 173, 174, 176, 178, 178, 181, 181, 184, 185, 187, 187, 190, 193, 196, 201, 268, 268, 270, 270, 275, 282], "ζ = 1/2": [28, 28, 30, 30, 43, 43, 53, 53, 55, 55, 58, 58, 59, 59, 60, 60, 68, 68, 118, 118, 122, 122, 128, 128, 170, 170, 172, 172, 175, 175, 180, 180, 181, 181, 184, 184, 187, 187, 192, 192, 199, 199, 268, 268, 270, 270, 280, 280]}, "(0, ζ, 0)": {"ζ = 0": [0, 0, 0, 32, 33, 34, 41, 48, 49, 50, 52, 53, 57, 58, 59, 59, 63, 108, 109, 117, 126, 128, 129, 137, 167, 169, 174, 175, 175, 176, 176, 177, 180, 181, 185, 185, 188, 188, 188, 192, 194, 202, 267, 268, 269, 270, 272, 285], "ζ = 1/4*": [16, 16, 31, 37, 39, 41, 43, 44, 45, 48, 49, 50, 52, 52, 59, 61, 62, 105, 113, 113, 123, 131, 131, 137, 168, 170, 174, 175, 175, 176, 176, 177, 179, 183, 183, 185, 187, 189, 189, 192, 193, 201, 267, 268, 269, 270, 271, 283], "ζ = 1/2": [26, 28, 32, 32, 32, 33, 40, 40, 43, 44, 52, 53, 58, 59, 61, 62, 77, 81, 117, 117, 123, 127, 133, 137, 170, 172, 173, 174, 175, 175, 177, 179, 179, 181, 186, 186, 186, 188, 189, 189, 194, 200, 267, 268, 269, 269, 272, 282]}, "(0, 0, ζ)": {"ζ = 0": [0, 0, 0, 32, 33, 34, 41, 48, 49, 50, 52, 53, 57, 58, 59, 59, 63, 108, 109, 117, 126, 128, 129, 137, 169, 172, 173, 175, 176, 176, 176, 177, 180, 180, 185, 185, 188, 188, 188, 192, 194, 201, 267, 269, 269, 271, 272, 284], "ζ = 1/4*": [16, 17, 32, 32, 36, 41, 41, 42, 45, 46, 47, 49, 54, 55, 57, 58, 58, 116, 116, 118, 124, 129, 130, 137, 170, 172, 173, 174, 176, 177, 178, 179, 181, 181, 184, 185, 187, 187, 190, 191, 193, 199, 267, 268, 269, 270, 271, 282], "ζ = 1/2": [28, 28, 28, 28, 36, 36, 37, 37, 41, 41, 41, 41, 57, 57, 57, 57, 88, 88, 126, 126, 127, 127, 134, 134, 172, 172, 173, 173, 177, 177, 181, 181, 182, 182, 183, 183, 186, 186, 189, 189, 195, 195, 268, 268, 268, 268, 276, 276]}}, "density_of_states": {"bin_width_cm-1": 20, "percent_of_modes": [1, 11, 21, 2, 2, 5, 9, 0, 16, 21, 0, 0, 0, 12, 1]}, "mean_frequency_cm-1": 136, "mean_frequency_by_element_cm-1": {"Cd": 99, "Se": 148, "S": 247}, "debye_temperature_of_the_mean_frequency_K": 261, "widest_gap_cm-1": 64, "branch_groups": [{"branches": 24, "range_cm-1": [0, 137], "kinetic_energy_percent": {"Cd": 77, "Se": 21}}, {"branches": 18, "range_cm-1": [167, 202], "kinetic_energy_percent": {"Se": 72, "Cd": 27}}, {"branches": 6, "range_cm-1": [266, 285], "kinetic_energy_percent": {"S": 88, "Cd": 11}}], "zero_point_energy_meV_per_atom": 25.3, "vibrational_free_energy_meV_per_atom": {"50 K": 24, "100 K": 17, "200 K": -10, "298 K": -47, "600 K": -207, "1000 K": -478}, "vibrational_entropy_J_per_K_mol_atoms": {"50 K": 8.2, "100 K": 18.0, "200 K": 32.2, "298 K": 41.5, "600 K": 58.5, "1000 K": 71.1}, "isochoric_heat_capacity_J_per_K_mol_atoms": {"50 K": 10.5, "100 K": 17.8, "200 K": 22.6, "298 K": 23.8, "600 K": 24.7, "1000 K": 24.8}, "isochoric_specific_heat_at_298_K_J_per_g_K": 0.265, "mean_on_site_force_constant_N_per_m": {"Cd": 91, "Se": 119, "S": 124}, "rms_displacement_along_one_axis_at_298_K_Å": {"Cd": 0.149, "Se": 0.132, "S": 0.129}, "rms_displacement_along_one_axis_at_0_K_Å": {"Cd": 0.048, "Se": 0.046, "S": 0.054}, "rms_displacement_by_axis_at_298_K_Å": {"Cd": {"a": 0.145, "b": 0.148, "c": 0.152}, "Se": {"a": 0.129, "b": 0.131, "c": 0.134}, "S": {"a": 0.125, "b": 0.129, "c": 0.132}}}, "ground_state": {"method": "r²SCAN+rVV10", "program": "dft", "energy_above_hull_meV_per_atom": 2, "magnetic_order": "none"}, "notes_on_the_results": {"notes": ["The zone's boundary is listed only where a wave doubles the cell. The softest mode there has 65% of its kinetic energy on Cd and 33% on Se, and moves the atoms mostly along a. Cd moves furthest."]}, "run_times": {"this_property": ["r²SCAN+rVV10 single point (16 atoms, 64 k-points): 63 s on 4 vCPUs (AMD EPYC).", "r²SCAN+rVV10 single point, 118 runs: from 18 s (16 atoms, 64 k-points) to 2.5 min (32 atoms, 32 k-points) on 16 vCPUs (AMD EPYC), summing to 2.1 h.", "r²SCAN DFPT permittivity and Born charges with their ground state (16 atoms, 54 k-points, 250-point k-mesh for the density and further k-points of its own for the field's response): 12 s on one H100 GPU.", "phonopy, phonon spectrum and thermal properties from given force constants (16 atoms): 3 s on 4 vCPUs (AMD EPYC).", "phonopy, phonon density of states from given force constants (16 atoms): 2 s on 4 vCPUs (AMD EPYC).", "phonopy, phonon dispersion from given force constants (16 atoms): 2 s on 4 vCPUs (AMD EPYC).", "Together these used 34 vCPU-hours and 12 s of an H100."]}}